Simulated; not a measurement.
{"formula": "CsTlBeBr4", "space_group": "P2_1/m", "property": "electric field gradients and quadrupole couplings", "method": {"name": "r²SCAN+rVV10", "program": "dft", "known_error": "In our tests on 74 crystals, 83 quadrupole couplings of various elements lay typically 10% from the measured ones, and within 25% four times in five, though small ones can be far off."}, "notes": ["The gradients are for atoms at rest. Vzz is the tensor's principal value of largest size. A coupling is the size of eQVzz/h, for the isotope's tabulated quadrupole moment Q (Stone, IAEA, INDC(NDS)-0833, 2021). A site's number counts its element's sites in the structure's order.", "Spin–orbit coupling is left out, which can move the gradients at and beside Tl. In our tests it moved some heavy elements' by next to nothing, and Bi's in Bi₂Se₃ by over half.", "We haven't compared a gradient at Tl with measurement, so the known error doesn't cover it.", "The remaining notes are on the crystal's structure and ground state.", "Without spin–orbit coupling, the gap in r²SCAN+rVV10 of a halide of Tl or Pb is typically about 10% too narrow.", "With spin–orbit coupling a gap in r²SCAN+rVV10 is usually too narrow, so it needn't be nearer the real one than the gap without."], "values": {"sites": {"Cs": {"Vzz_1e21_V_per_m2": 3.2, "asymmetry": 0.51, "isotope": "133Cs", "quadrupole_coupling_size_MHz": 0.266, "highest_NQR_line_MHz": 0.055}, "Tl": {"Vzz_1e21_V_per_m2": 7.79, "asymmetry": 0.51}, "Be": {"Vzz_1e21_V_per_m2": 0.077, "asymmetry": 0.09, "isotope": "9Be", "quadrupole_coupling_size_MHz": 0.098, "highest_NQR_line_MHz": 0.049}, "Br1": {"Vzz_1e21_V_per_m2": 15.1, "asymmetry": 0.36, "Vzz_axis": "towards a neighbouring Be", "isotope": "79Br", "quadrupole_coupling_size_MHz": 113, "highest_NQR_line_MHz": 57.7}, "Br2": {"Vzz_1e21_V_per_m2": 17.9, "asymmetry": 0.13, "Vzz_axis": "towards a neighbouring Be", "isotope": "79Br", "quadrupole_coupling_size_MHz": 134, "highest_NQR_line_MHz": 67.0}, "Br3": {"Vzz_1e21_V_per_m2": 16.2, "asymmetry": 0.15, "Vzz_axis": "towards a neighbouring Be", "isotope": "79Br", "quadrupole_coupling_size_MHz": 121, "highest_NQR_line_MHz": 60.6}}}, "structure": {"cell": {"a": 6.611, "b": 7.237, "c": 9.776, "beta": 107.06}, "sites": [["Cs", "2e", 0.2505, 0.25, 0.3932], ["Tl", "2e", 0.6704, 0.25, 0.9728], ["Be", "2e", 0.1241, 0.25, 0.7803], ["Br", "2e", 0.1802, 0.25, 0.0159], ["Br", "2e", 0.7864, 0.25, 0.6674], ["Br", "4f", 0.2726, 0.0028, 0.7249]], "relaxed_in": "r²SCAN+rVV10", "starting_structure": "a calculated one from the Alexandria database"}, "ground_state": {"method": "r²SCAN+rVV10", "program": "dft", "energy_above_hull_meV_per_atom": 0, "magnetic_order": "none"}, "notes_on_the_results": {"notes": ["By Löwdin's projections, Br1's p orbital along the axis of Vzz holds 1.65 electrons, and the two across it 1.83 each on average; Br2's p orbital along the axis of Vzz holds 1.64 electrons, and the two across it 1.83 each on average; Br3's p orbital along the axis of Vzz holds 1.66 electrons, and the two across it 1.82 each on average. These counts move charge from anions to cations, so they compare only between sites with like neighbours, and to about 0.03 electron. In our tests an imbalance of under 0.2 electron followed the gradient poorly."]}, "run_times": {"this_property": ["r²SCAN+rVV10 single point with electric field gradients (14 atoms, 90 k-points): 8 s on 16 vCPUs (AMD EPYC).", "r²SCAN+rVV10 single point (14 atoms, 90 k-points): 10 s on 16 vCPUs (AMD EPYC).", "Together these used 4.8 vCPU-minutes."]}}